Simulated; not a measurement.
{"formula": "AlN", "space_group": "P4_2/mnm", "property": "point defect", "of": {"defect": "N vacancy"}, "method": {"name": "r²SCAN supercell at one k-point, searched from several starting structures in PBEsol, corrected for its size, and set against HSE06's band edges", "program": "VASP 6.6.1, with our DFT code for the band edges and the permittivity, and pydefect 0.10.1 for the correction", "known_error": "Seven anion vacancies' levels were 0.6 eV from measured ones on average; formation energies were 0.5 eV off for Schottky and Frenkel pairs, nearly all in halides, and a like calculation of neutral oxygen vacancies was 0.8 eV off."}, "notes": ["Charges from +3 to −3 were calculated, in a supercell of 64 atoms whose images lie 9.7 Å apart. There, at one mean-value k-point, away from Γ, VASP relaxed 18 defect structures with PBEsol, and then, with r²SCAN, the best at each charge that the defect held. A relaxation stops, often at its first step in the second functional, once it is predicted to gain under 4 meV more in the first or 8 meV in the second, and that gain is counted. One that runs out of steps may have up to 50 meV left. The size correction (after Kumagai and Oba) uses a static permittivity of 6.9 to 8.3 by axis.", "The remaining notes are on the crystal's structure and ground state.", "The gap in r²SCAN is typically 20 to 30% too narrow, by our tests."], "caution": "Some of these results are doubtful; see the notes after them.", "values": {"host_band_gap_eV": 5.2, "stable_charges": [3, 2, 1, 0, -1], "transition_levels": [{"charges": "+3/+2", "above_valence_band_eV": 0.51, "below_conduction_band_eV": 4.69}, {"charges": "+2/+1", "above_valence_band_eV": 0.89, "below_conduction_band_eV": 4.32}, {"charges": "+1/0", "above_valence_band_eV": 4.09, "below_conduction_band_eV": 1.12}, {"charges": "0/-1", "above_valence_band_eV": 4.73, "below_conduction_band_eV": 0.48}], "formation_energy_with_fermi_level_at_valence_band_top_eV": {"+3": -2.44, "+2": -1.93, "+1": -1.05, "0": 3.04, "-1": 7.77, "-2": 13.16}, "formation_energy_with_fermi_level_in_mid_gap_eV": 1.55, "growth_for_these_energies": {"favours_the_defect": "most", "chemical_potentials_from_elements_at_0_K_eV": {"N": -3.2}, "in_equilibrium_with": ["elemental Al"]}, "opposite_growth": {"chemical_potentials_from_elements_at_0_K_eV": {"N": -1.03}, "in_equilibrium_with": ["N₂ gas at 1000 K and 1 bar"], "adds_to_formation_energy_eV": 2.17}, "unpaired_electrons": {"+3": 0, "+2": 1, "+1": 0, "0": 1, "-1": null}, "capture_of_a_carrier": {"charge_before": 0, "captures": "hole", "zero_phonon_line_eV": 4.09, "relaxation_energy_eV": 0.88, "mean_phonon_energy_meV": 64, "huang_rhys_factor": 13.7, "classical_barrier_to_nonradiative_capture_eV": 2.93, "emission_peak_if_radiative_eV": 3.21, "emission_width_at_300_K_eV": 0.61}}, "structure": {"cell": {"a": 5.286, "c": 3.1}, "sites": [["Al", "4f", 0.1768, 0.1768, 0], ["N", "4g", 0.1848, 0.8152, 0]], "relaxed_in": "r²SCAN", "starting_structure": "a calculated one from the Open Quantum Materials Database"}, "ground_state": {"method": "r²SCAN", "program": "our DFT code", "energy_above_hull_meV_per_atom": 33, "magnetic_order": "none"}, "notes_on_the_results": {"notes": ["Aligned by the mean electrostatic potential, HSE06's valence-band top lies 0.66 eV below r²SCAN's, and its conduction-band bottom 0.04 eV above r²SCAN's, whose gap is 4.51 eV with the supercell's settings. Unless it is said below, a deep level stays put while those edges move, so its depth changes by that edge's shift.", "At a charge of +3, its 4 nearest Al (at first 1.86 to 1.91 Å away) move about 0.45 Å outwards. At a charge of +2, with one unpaired electron, its 4 nearest Al (at first 1.86 to 1.91 Å away) move about 0.25 Å outwards. At a charge of +1, its 4 nearest Al (at first 1.86 to 1.91 Å away) move about 0.05 Å outwards. At a charge of 0, with one unpaired electron and 63% of the atoms' spin on two Al and four N, its 4 nearest Al (at first 1.86 to 1.91 Å away) move about 0.05 Å inwards. At a charge of −1, with two unpaired electrons, its 4 nearest Al (at first 1.86 to 1.91 Å away) move about 0.1 Å inwards.", "At a charge of 0 the defect can capture a hole from the valence-band top, which frees 4.09 eV. The atoms then move, by 1.8 amu^½ Å in mass-weighted distance, and give 0.88 eV to phonons, so the emission peaks at 3.21 eV. Of that relaxation, 0.26 eV is the correction for the cell's size, mostly for the ions' polarisation beyond it. The motion and its forces are only those within the cell. By the forces that set off that motion, the phonons' mean energy is 64 meV, and so the Huang–Rhys factor is 14. That makes the band 0.56 eV wide at half its height in the cold, and 0.61 eV at 300 K. The two states' parabolas cross 2.9 eV up, which is the classical barrier to capture without light. Any error in HSE06's gap passes into these energies. Stiff modes rule the phonons' mean energy, so the Huang–Rhys factor is a lower bound. In our tests in GaN, this method's emission peaks were 0.15 to 0.9 eV too low.", "The spin isn't settled, since with no unpaired electrons the charge of −1 lies only about 0.01 eV higher than with two.", "With the Fermi level at the valence-band top, the formation energy is 19.28 eV at a charge of −3. By these runs that charge is never stable, and in a larger cell the defect may not keep it.", "N₂ is taken as no richer than at 1000 K and 1 bar, and all else is at 0 K. With the Fermi level less than 1.05 eV above the valence-band top its energy is below zero, so it would form until it had pushed the Fermi level back.", "The size correction reaches 2.0 eV, so the energy at a charge of +3 is less sure. The level (+3/+2) lies inside r²SCAN's own valence band, and would leave the gap if it moved with that edge to HSE06's. Each charge's spin was chosen at a k-point that splits degenerate levels, and in PBEsol unless another came close there, so a higher one may be the true one. HSE06 often makes so wide a gap too narrow, by a few tenths of an eV or, in the widest, by over 2 eV, so levels may lie further from one edge or both than is given, and one just inside the true gap may be missed. The edges' error also passes into the formation energies of charged states, and of those with a shallow or localised carrier.", "The remaining notes are on the crystal's structure and ground state.", "The crystal lies 33 meV per atom above another structure of this formula, a measured one (COD 9008860) in space group P6_3mc."]}, "run_times": {"this_property": ["Our DFT code, r²SCAN single point (8 atoms, 90 k-points): 4 s on 4 vCPUs (AMD EPYC).", "Our DFT code, HSE06 single point with band energies (8 atoms, 54 k-points, bands at 1 k-point): 7 s on 16 vCPUs (AMD EPYC).", "Our DFT code, r²SCAN single point with band energies (8 atoms, 250 k-points, bands at 4 k-points): 5 s on 4 vCPUs (AMD EPYC).", "Our DFT code, r²SCAN DFPT Γ-point phonons, permittivity and Born charges with their ground state (8 atoms, 90 k-points, further k-points of its own for the field's response): 16 s on 4 vCPUs (AMD EPYC).", "pydefect, finite-size charge corrections, 24 runs: 2 to 3 s each on 4 vCPUs (AMD EPYC), summing to 55 s.", "Its runs, timed or not, include those on the perfect crystal, and any on an element, but not those behind its hull of competing phases."]}}